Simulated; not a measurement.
{"formula": "Ba6IrPd2", "space_group": "Pnnm", "property": "orbital make-up of the electronic states", "method": {"name": "r²SCAN, with Löwdin's projections of the states", "program": "our DFT code", "known_error": "In our tests on 61 crystals, our DFT code and VASP agreed within 0.05 eV on a centre and 1 point on a share nine times in ten, but another choice of orbitals often changes a share by 10 to 60% of itself, and typically moves a centre by 0.1 eV, or by 0.3 for an early metal's d and 0.7 for a metal's p."}, "notes": ["Our DFT code projects the states on free atoms' orbitals, made orthogonal by Löwdin's method, and our own script averages over energy, so counts and shares are approximate.", "A shell's centre is the mean energy of the middle 80% of its filled states, over all its element's atoms, and its marks are the means around their 10% and 90% points. Its count includes its share of the bonds, so a formally empty shell has one too.", "Energies are from the Fermi level, and states are counted down to −12 eV, or −17 for Ba 5p. A shell may have gaps between its marks, so its centre is a mean and needn't be a level. Weight in a distant band can pull a mark far out, and the centre too.", "Densities of states are of both spins, and are converged to about 5%, except beside narrow peaks and in dips. Those at the Fermi level are averaged over about 0.1 eV, so beside a steep edge they take in its tail.", "The rest of the states lies in shells that aren't named, such as most elements' outer s, or in no orbital, as between the atoms. Most metals' empty p shells aren't projected on, so their neighbours' counts and shares take in part of that weight.", "The empty d shell of Ba is projected on for the shares, and not for the counts.", "The d shell of Ba is wide enough to take in part of the neighbours' states, so its weight at the Fermi level can be too high.", "These states are calculated without spin–orbit coupling, which would split Ba 5p and Ir 5d."], "caution": "The crystal's structure or ground state is in some doubt; see the notes after the results.", "structure": {"cell": {"a": 7.551, "b": 7.899, "c": 13.333}, "sites": [["Ba", "4g", 0.2151, 0.322, 0], ["Ba", "8h", 0.2326, 0.8366, 0.1616], ["Ir", "2a", 0, 0, 0], ["Pd", "4f", 0, 0.5, 0.1798]], "relaxed_in": "r²SCAN", "starting_structure": "a calculated one from the Alexandria database"}, "values": {"filled_shells": {"Ba 5p": {"electrons_per_atom": 6.0, "centre_eV": -13.97, "lower_mark_eV": -14.2, "upper_mark_eV": -13.8}, "Ir 5d": {"electrons_per_atom": 8.9, "centre_eV": -1.73, "lower_mark_eV": -2.0, "upper_mark_eV": -1.4}, "Pd 4d": {"electrons_per_atom": 9.7, "centre_eV": -2.63, "lower_mark_eV": -2.8, "upper_mark_eV": -2.4}}, "states_at_the_fermi_level_per_eV_per_atom": 0.64, "mean_states_per_eV_per_atom_in_ranges_from_the_fermi_level": {"−1.5 to 0 eV": 0.53, "−0.3 to 0 eV": 0.88, "0 to 0.3 eV": 0.46, "0 to 1.5 eV": 0.94}, "shares_at_the_fermi_level_percent": {"Ba 5d": 65, "Ir 5d": 2, "Pd 4d": 1, "the rest": 32}, "states_at_the_fermi_level_per_eV_per_atom_of_its_element": {"Ba 5d": 0.62, "Ir 5d": 0.097, "Pd 4d": 0.033}}, "ground_state": {"method": "r²SCAN", "program": "our DFT code", "energy_above_hull_meV_per_atom": 17, "magnetic_order": "ferromagnetic", "kind_of_order_is_decided_in_this_method": false}, "notes_on_the_results": {"notes": ["Within 1.5 eV of the Fermi level the density of states, per eV and atom and averaged over about 0.1 eV, is highest (2.14) at the upper end of that range. Within 1.5 eV of the Fermi level it is lowest (0.044) at −1.00 eV.", "The remaining notes are on the crystal's structure and ground state.", "The magnetic order is undecided, since a rougher run with opposed spins, which are slight within the atomic spheres, ended near or below parallel spins and wasn't followed up. DFT often gives a metal weak moments that the real one lacks, so this one's may not be real."]}, "run_times": {"this_property": ["Our DFT code, r²SCAN single point with density of states, 4 runs (18 atoms, 405-point k-mesh for the density of states, spin-polarised): from 3.4 min (75 k-points) to 13 min (196 k-points) on 16 vCPUs, summing to 32 min.", "Of these, the runs added for the analysis of the shells (methods run: r²SCAN) used 4.4 vCPU-hours.", "Of these, the runs added for the analysis of the Fermi level (methods run: r²SCAN) used 4.3 vCPU-hours.", "A calculation may also rest on runs that weren't added for it."]}}